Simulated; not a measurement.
{"formula": "Ca2Cu2Zn15", "space_group": "R-3m", "property": "vacancy", "of": {"defect": "Zn vacancy", "site": ["Zn", "18f", 0.2896, 0, 0], "charge": 0}, "method": {"name": "r²SCAN supercell, relaxed in a fixed cell", "program": "dft", "known_error": "In 25 pure metals the vacancy's energy was 0.3 eV from the measured one on average and up to 1.1 eV off; no alloy or metallic compound was checked, and of magnetic compounds only two oxides, whose O vacancies were 0.3 and 0.9 eV too high."}, "notes": ["It is in a supercell of 76 atoms that repeats every 11.1 Å.", "In the compound the chemical potential of Zn is at most its element's, and wherever it is lower, the vacancy costs less by as much.", "An element's sites are numbered in the order in which the structure lists them."], "values": {"formation_energy_with_its_atom_put_in_its_element_eV": 0.83, "the_same_with_no_atom_moved_eV": 0.95, "element_as": "hcp Zn (space group P6_3/mmc)", "change_of_net_moment_muB": 0.0}, "structure": {"cell": {"a": 8.891, "c": 12.903}, "sites": [["Ca", "6c", 0, 0, 0.3384], ["Cu", "6c", 0, 0, 0.0996], ["Zn", "9d", 0.5, 0, 0.5], ["Zn", "18f", 0.2896, 0, 0], ["Zn", "18h", 0.1655, 0.8345, 0.4873]], "relaxed_in": "r²SCAN", "starting_structure": "a calculated one from the Alexandria database"}, "ground_state": {"method": "r²SCAN", "program": "dft", "energy_above_hull_meV_per_atom": 35, "magnetic_order": "none"}, "notes_on_the_results": {"notes": ["Of the sites that DFT relaxed, the cheapest is Zn2.", "Relaxing moves the nearest atoms: 8 Zn by between 0.16 Å inwards and 0.04 Å outwards; 2 Cu by 0.02 Å outwards.", "A learned potential (PET-OMat) gave DFT its first guesses, and found no other low minimum by pushing the atoms around this vacancy. Also relaxed: Zn1, at the same energy (its largest move is Zn's 0.16 Å); Zn3, 0.01 eV higher (its largest move is Zn's 0.17 Å)."]}, "run_times": {"this_property": ["The learned potential PET-OMat, relaxations of a supercell with a vacancy (75 atoms, 3 defect positions): 63 s on 16 vCPUs (AMD EPYC).", "r²SCAN relaxation in a fixed cell, 4 runs (3×3×3 k-mesh, 4 steps): from 75 s (76 atoms) to 88 s (75 atoms) on 16 vCPUs, summing to 5.4 min.", "r²SCAN single point, 13 runs: from 49 s (75 atoms, 3×3×3 k-mesh) to 8.4 min (75 atoms, 175 k-points) on 16 vCPUs, summing to 38 min.", "r²SCAN single point (19 atoms, 108 k-points): 20 s on 4 vCPUs (Intel Xeon).", "Together these used 12 vCPU-hours.", "Its runs, timed or not, include those on the perfect crystal, but not any shared ones behind its element's energy."]}}